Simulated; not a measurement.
{"formula": "Na4Pt3TiO8", "space_group": "C2/m", "property": "point defect", "of": {"defect": "Cl on O's site", "site": ["O", "8j", 0.0395, 0.2603, 0.3245]}, "method": {"name": "r²SCAN supercell at one k-point, searched from several starting structures in PBEsol, relaxed in VASP, given its energies by single points in our DFT code, corrected for its size, and set against HSE06's band edges", "program": "VASP 6.6.1 for the supercells' structures, with our DFT code for their energies, our DFT code for the band edges and the permittivity, and pydefect 0.10.1 for the correction", "known_error": "Twenty donors' levels were 0.15 eV from measured ones on average, but the seven deeper than 0.1 eV were 0.4 off and the worst 1.4; formation energies were 0.5 eV off for Schottky and Frenkel pairs, nearly all in halides, and a like calculation of neutral oxygen vacancies was 0.8 eV off. All those tests but the oxygen vacancies' had VASP's energies for the supercells, and not our DFT code's. The cells weren't relaxed again in our DFT code, which would usually change the energies only slightly."}, "notes": ["Only the nearest neighbours are listed, so longer bonds may be left out."], "caution": "Some of these results are doubtful; see the notes after them.", "values": {"host_band_gap_eV": 2.17, "stable_charges": null, "transition_levels": [{"charges": "+1/0", "above_valence_band_eV": null, "below_conduction_band_eV": null}], "formation_energy_with_fermi_level_at_valence_band_top_eV": {"+1": 1.52, "0": null}, "formation_energy_with_fermi_level_in_mid_gap_eV": 2.6, "growth_for_these_energies": {"favours_the_defect": "most", "chemical_potentials_from_elements_at_0_K_eV": {"Cl": -1.95, "O": -1.1}, "in_equilibrium_with": ["the phases into which the crystal would decompose, in its place", "solid NaPt₃O₄ from the Materials Project", "solid Na₂PtO₃ from the Materials Project", "solid NaCl from the Materials Project"]}}, "structure": {"cell": {"a": 11.899, "b": 5.984, "c": 6.011, "beta": 114.91}, "sites": [["Na", "2a", 0, 0, 0], ["Na", "2b", 0, 0.5, 0], ["Na", "4f", 0.25, 0.25, 0.5], ["Pt", "2c", 0, 0, 0.5], ["Pt", "4e", 0.25, 0.25, 0], ["Ti", "2d", 0, 0.5, 0.5], ["O", "4i", 0.1839, 0, 0.7488], ["O", "4i", 0.3163, 0, 0.2503], ["O", "8j", 0.0395, 0.2603, 0.3245]], "relaxed_in": "r²SCAN", "starting_structure": "a calculated one from the Alexandria database"}, "ground_state": {"method": "r²SCAN", "program": "our DFT code", "energy_above_hull_meV_per_atom": 88, "magnetic_order": "none"}, "notes_on_the_results": {"notes": ["Charges from +1 to −1 were calculated, in a supercell of 80 atoms whose images lie 10.5 Å apart. There, at one mean-value k-point, away from Γ, VASP relaxed 14 defect structures with PBEsol, and then, with r²SCAN, the best at each charge that the defect held. A relaxation stops, often at its first step in the second functional, once it is predicted to gain under 4 meV more in the first or 8 meV in the second, and that gain is counted. One that runs out of steps may have up to 50 meV left. The size correction (after Kumagai and Oba) uses a static permittivity of 10 to 25 by axis. Of three sites it is on the one that is lowest at a charge of +1, by 0.10 and 0.45 eV in PBEsol. Its other charges were started only there, and on another site its levels may differ.", "Aligned by the mean electrostatic potential, HSE06's valence-band top lies 0.77 eV below r²SCAN's, and its conduction-band bottom 0.41 eV above r²SCAN's, whose gap is 0.99 eV with the supercell's settings. These values leave out spin–orbit coupling, which narrows the ground state's gap by 0.02 eV. Unless it is said below, a deep level stays put while those edges move, so its depth changes by that edge's shift.", "The formation energies and levels are from single points in our DFT code with r²SCAN, at the same k-point, on the structures that VASP relaxed: the perfect cell's and the defect's at charges of +1, 0 and −1. The elements' energies are our DFT code's too, as the chemical potentials are. The structures, the spins and the orbitals that decide which states count are VASP's. So are r²SCAN's own gap and band edges above.", "The level (+1/0) isn't settled: at a charge of 0, not every starting structure settled in the search for a distortion that traps its electron.", "At a charge of +1, it has 1 Pt at 2.34 Å, 3 Na at 2.42 to 2.48 Å and 1 Ti at 2.65 Å, where O had 1 Ti at 1.95 Å, 1 Pt at 2.04 Å and 3 Na at 2.27 to 2.38 Å, and lies 0.5 Å off the site. At a charge of −1, it has 3 Na at 2.37 to 2.59 Å, 1 Ti at 2.51 Å and 1 O at 2.72 Å, where O had 1 Ti at 1.95 Å, 1 Pt at 2.04 Å, 3 Na at 2.27 to 2.38 Å and 1 O at 2.87 Å (of which 1 Pt is now 3.01 Å away), and lies 1.1 Å off the site, and one Na atom has moved 0.9 Å off its site.", "These energies put the crystal 88 meV per atom above its competing phases of other formulas, so it is taken as level with them, which narrows the chemical potentials' range or fixes them.", "Not every starting structure settled in the search for a distortion that traps an electron at a charge of +1, so a lower state at a charge of 0 may have been missed.", "These further numbers aren't settled. A state at a charge of 0 isn't counted, since a carrier might trap itself more deeply. If it is counted, then by r²SCAN's own states, at +1, 0 and −1, (+1/0) lies 0.68 eV below the conduction-band bottom, and (0/−1) lies 0.65 eV below the conduction-band bottom. At a charge of 0 the search for a trapped electron found one that is bound by 0.72 eV, but its level reached the gap's other edge, where this method can't follow it. The distortion that traps the electron costs 0.77 eV, so that its light would peak at 0.67 eV.", "At a charge of −1, but for the move of the conduction-band bottom to HSE06's, electrons are bound hardly more deeply than in the perfect crystal, if at all, and may lie on the host. So that charge isn't counted. Whether a charge more negative than 0 is stable isn't known, since that turns on an energy that this method can't give.", "These numbers aren't settled, and are only for information. The charges that came out stable are +1 and −1. With the Fermi level at the valence-band top, the formation energy came out at 3.65 eV or less at a charge of 0 and 4.53 eV at −1. A bound isn't a run's energy, but that of the next charge with a weakly bound carrier added. Counted from the valence-band top, the runs put the level (+1/−1) at 1.50 eV.", "Cl₂ and O₂ are taken as no richer than at 1000 K and 1 bar, and all else is at 0 K. No growth is in equilibrium with so unstable a crystal. Its own atoms' chemical potentials are on average 0.09 eV higher than those that are used, and one element's may be many times that, which would shift the formation energies, but not the levels. The supercell's shape and volume were held, and the strain around this Cl reaches its images, so the formation energies may be too high or too low.", "The remaining notes are on the crystal's structure and ground state.", "In our tests on compounds of Rh, Ir, Pd, Pt or Au with oxygen or a halogen, so narrow a gap in r²SCAN was typically 45 to 65% narrower than HSE06's, which may itself be too wide."]}, "run_times": {"this_property": ["Our DFT code, r²SCAN single point (16 atoms, 48 k-points): 20 s on 4 vCPUs (Intel Xeon).", "Our DFT code, HSE06 single point with band energies (16 atoms, 100 k-points, bands at 1 k-point): 60 s on 16 vCPUs (AMD EPYC).", "Our DFT code, r²SCAN single point with band energies (16 atoms, 5×5×5 k-mesh, bands at 4 k-points): 26 s on 4 vCPUs (Intel Xeon).", "Our DFT code, r²SCAN DFPT Γ-point phonons, permittivity and Born charges with their ground state (16 atoms, 120 k-points, further k-points of its own for the field's response): 77 s on 16 vCPUs (AMD EPYC).", "pydefect, finite-size charge corrections, 20 runs: 2 to 3 s each on 4 vCPUs, summing to 42 s.", "Our DFT code, r²SCAN single point, 4 runs (80 atoms, 1 k-point): from 22 s to 48 s (spin-polarised) on 4 vCPUs (Intel Xeon), summing to 2.0 min.", "Its runs, timed or not, include those on the perfect crystal, and any on an element, but not those behind its hull of competing phases."]}}